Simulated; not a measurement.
{"formula": "Ta6MnFe", "space_group": "I4/mmm", "property": "Bader charges", "method": {"name": "r²SCAN, with Bader's analysis of the density", "program": "our DFT code", "known_error": "In our tests on over 100 crystals, our DFT code's and VASP's mean charges of an element differed by 0.01 e in the median, and by about 0.3 e at most, in perchlorates, where our DFT code's match a calculation with all the electrons."}, "notes": ["Sites are numbered by element in the order of the structure's list, and are given only where an element's atoms differ by 0.05 e or more.", "A Bader charge is not an oxidation state: in a salt it's usually smaller, and in an alloy it also counts how the atoms share the space.", "Our own script averages the atoms' charges, and gives any maximum of the density on a bond between two like atoms of a non-metal or metalloid to those atoms.", "Electrons between the atoms, as in an electride, count as an atom's unless the density has a maximum there.", "The values leave out spin–orbit coupling.", "The remaining notes are on the crystal's structure and ground state.", "r²SCAN puts the magnetic metals Cr, Fe and Co too low in energy beside many of their compounds, so one that has been made can seem unstable, most of all where that element is among its competing phases.", "r²SCAN can give a metal moments that are too large, or that the real one lacks, and can choose the wrong order."], "caution": "The crystal's structure or ground state is in some doubt; see the notes after the results.", "structure": {"cell": {"a": 4.439, "c": 13.164}, "sites": [["Ta", "4e", 0, 0, 0.2498], ["Ta", "8g", 0, 0.5, 0.1144], ["Mn", "2a", 0, 0, 0], ["Fe", "2b", 0, 0, 0.5]], "relaxed_in": "r²SCAN", "starting_structure": "a calculated one from the Alexandria database"}, "values": {"mean_charges_e": {"Ta": 0.24, "Mn": -0.7, "Fe": -0.74}, "charges_of_unlike_sites_e": {"Ta1": 0.03, "Ta2": 0.35}, "mean_basin_volumes_Å3": {"Ta": 16.8, "Mn": 14.5, "Fe": 14.4}}, "ground_state": {"method": "r²SCAN", "program": "our DFT code", "energy_above_hull_meV_per_atom": 54, "magnetic_order": "antiferromagnetic", "kind_of_order_is_decided_in_this_method": false}, "notes_on_the_results": {"notes": ["The remaining notes are on the crystal's structure and ground state.", "The magnetic order is undecided, since the lowest states are too close to rank with confidence."]}, "run_times": {"this_property": ["Our DFT code, r²SCAN single point with Bader charges (16 atoms, 384 k-points, spin-polarised): 81 s on 16 vCPUs (AMD EPYC)."]}}